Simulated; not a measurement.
{"material": "amorphous Mg₀.₇Hf₀.₃O₁.₃ on monolayer WS₂", "family": "amorphous insulators on monolayer channels", "design": {"channel": "WS2", "host": "Mg", "guest": "Hf", "share": 0.3, "nitrogen": 0}, "what": "one periodic stack of amorphous Mg₀.₇Hf₀.₃O₁.₃ and monolayer WS₂, with two interfaces", "formula": "Hf17Mg39W12H8O77S24", "method": "A stack is periodic, with one perfect trigonal prismatic sheet of 12 formula units between the two faces of a film of the insulator. The film was melted and quenched alone by the learned potential PET-MAD, with every mass set to 25 u, and four hydrogens on each face, which extra anions balance (two H₂O in an oxide). Restraints kept it within 21 Å, the anions apart, and each hydrogen on an anion near its face. That potential, with D3's dispersion, laid the sheet on the film and set the stack's height. Then r²SCAN+rVV10 relaxed its atoms for up to about eight steps at Γ, and r²SCAN at one other k-point lined up the sheet and the film's middle by the potentials at their atoms. The insulator's edges are medians over 6 cells of the glass alone, which PET-MAD quenched and r²SCAN relaxed. They are from PBE0 with 1/ε∞ of exact exchange, in one snapshot of PET-MAD's zero-point and 300 K vibrations. The sheet is cut from the 2H crystal, as r²SCAN+rVV10 relaxes that. Its edges are the free sheet's in HSE06, each moved as spin–orbit coupling moves r²SCAN's. The code is our DFT code, but for the crystal, the spin–orbit shifts and the glass's ε∞, which are VASP's.", "check_against_measurements": {"summary": "This method failed its check, against 20 barriers for holes by photoemission on MoS₂ and WS₂ of one or more layers. A change of insulator was 1.31 eV off (root mean square), where 0.5 was allowed and predicting no change gives 1.28. The values were 1.0 eV off, and the worst, one each of TiO₂ and ZnO, 2.5 eV. Three changes of channel on silica were 0.95 eV off, against 0.57. Six conduction edges by internal photoemission were from 0.4 eV too low to 1.4 eV too high. These figures are from before hydrogen was tethered to the anions in the melt. The channel's gap, which the barrier for electrons subtracts, is unchecked, as are the density, the permittivity and the bonds.", "properties": {}}, "caveats": ["The barriers rest on the dipoles of the film's faces, which the potential and the assumed amount of hydrogen set, and the standard errors leave that out. The potential feels no long-range field, and nothing keeps a film unpolarised. So a stack's barriers are for the film's middle, between faces whose own can differ by 2 eV. An insulator that is grown on a sheet may meet it quite differently, and its screening of the sheet's gap isn't included.", "A stack has a gap if r²SCAN gives it over 0.3 eV at its one k-point. The others are averaged in, and the mean is unsound if they are the majority.", "By our own rule, a cell is partly crystallised if its cations' strongest Bragg peak is over half a perfect crystal's. Glassy ones have 0.15 to 0.4 of it, and some lie between.", "The hybrid's gaps of these glasses can miss those of real films by about 2 eV either way. Silica's is 9.9 eV against a measured 8.9 (Afanas'ev and Stesmans, 2000).", "The quick quench leaves defects in some films, such as molecules of water, or silicon with under four anions."], "this_stack": {"electron_barrier_ev": 2.541, "hole_barrier_ev": 1.365, "r2scan_gap_at_one_k_point_ev": 1.797}, "mean_of_all_stacks": {"electron_barrier_ev": 2.588, "hole_barrier_ev": 1.318, "percent_with_a_gap": 100.0}, "partly_crystallised": false, "strongest_bragg_peak_of_the_cations": 0.209, "closest_pair_across_without_hydrogen": {"atoms": "S–O", "angstrom": 2.83}, "hydrogens_on_no_anion": 0, "oxygens_with_two_or_more_hydrogens": 0, "quench_ps": 15.0, "structure_from_learned_potential": {"lattice_angstrom": [[10.97, 0.0, 0.0], [-5.485, 9.5, 0.0], [0.0, 0.0, 23.854]], "sites_fractional": [["W", 0.1622, 0.6846, 0.0622], ["S", 0.8268, 0.3505, 0.998], ["S", 0.832, 0.351, 0.1263], ["W", 0.3289, 0.0181, 0.0626], ["S", 0.9954, 0.685, 0.9971], ["S", 0.9943, 0.6825, 0.1289], ["W", 0.1621, 0.1846, 0.0613], ["S", 0.8321, 0.8522, 0.9961], ["S", 0.8266, 0.8509, 0.1271], ["W", 0.3287, 0.5187, 0.0591], ["S", 0.9961, 0.1845, 0.9955], ["S", 0.9961, 0.1857, 0.1269], ["W", 0.4959, 0.8535, 0.0601], ["S", 0.1612, 0.5192, 0.995], ["S", 0.1643, 0.5173, 0.1264], ["W", 0.4959, 0.3509, 0.0611], ["S", 0.1619, 0.0165, 0.997], ["S", 0.164, 0.0214, 0.1289], ["W", 0.6641, 0.6856, 0.0601], ["S", 0.3294, 0.35, 0.9949], ["S", 0.3294, 0.3552, 0.1246], ["W", 0.8298, 0.0181, 0.0614], ["S", 0.4974, 0.6863, 0.9942], ["S", 0.4951, 0.6862, 0.1231], ["W", 0.6611, 0.1836, 0.0623], ["S", 0.3273, 0.8521, 0.996], ["S", 0.3304, 0.8514, 0.1274], ["W", 0.8293, 0.5184, 0.062], ["S", 0.4953, 0.1834, 0.9965], ["S", 0.496, 0.1862, 0.1279], ["W", 0.9957, 0.8515, 0.0634], ["S", 0.6636, 0.517, 0.9955], ["S", 0.6616, 0.5186, 0.1265], ["W", 0.9975, 0.3515, 0.0611], ["S", 0.664, 0.0204, 0.9956], ["S", 0.6626, 0.0173, 0.1267], ["O", 0.2433, 0.1679, 0.3338], ["Mg", 0.0968, 0.6908, 0.5629], ["O", 0.2121, 0.1401, 0.529], ["O", 0.4608, 0.1229, 0.5908], ["Mg", 0.9162, 0.5154, 0.8325], ["Hf", 0.4417, 0.0782, 0.7858], ["Mg", 0.7727, 0.9936, 0.3082], ["O", 0.6876, 0.5436, 0.6058], ["O", 0.9483, 0.0032, 0.285], ["Hf", 0.271, 0.0072, 0.362], ["O", 0.12, 0.5586, 0.6109], ["Mg", 0.8056, 0.2092, 0.7205], ["Mg", 0.2476, 0.9803, 0.505], ["Mg", 0.2857, 0.1247, 0.2551], ["O", 0.7066, 0.2951, 0.6706], ["O", 0.4745, 0.4008, 0.4176], ["O", 0.476, 0.3526, 0.6492], ["Hf", 0.3099, 0.2717, 0.4653], ["O", 0.0673, 0.7004, 0.8211], ["Hf", 0.6122, 0.3296, 0.5899], ["Mg", 0.0438, 0.2823, 0.7772], ["O", 0.8281, 0.3545, 0.7761], ["O", 0.496, 0.5029, 0.8442], ["O", 0.653, 0.0372, 0.5964], ["O", 0.5235, 0.6051, 0.2358], ["O", 0.8614, 0.543, 0.4297], ["Mg", 0.3263, 0.2871, 0.5893], ["O", 0.4957, 0.3491, 0.5271], ["O", 0.8462, 0.1204, 0.7995], ["O", 0.9291, 0.1017, 0.5825], ["O", 0.5248, 0.3176, 0.7639], ["O", 0.6056, 0.0763, 0.3819], ["Mg", 0.4888, 0.5816, 0.4511], ["Mg", 0.9338, 0.0702, 0.4614], ["O", 0.8425, 0.3439, 0.3441], ["O", 0.4306, 0.5255, 0.3332], ["Hf", 0.968, 0.8399, 0.2981], ["O", 0.5723, 0.1841, 0.851], ["Mg", 0.6294, 0.9104, 0.411], ["O", 0.3471, 0.1049, 0.4361], ["O", 0.6102, 0.7294, 0.5825], ["Mg", 0.436, 0.8238, 0.7201], ["O", 0.2714, 0.6386, 0.7303], ["O", 0.568, 0.7612, 0.7953], ["O", 0.3668, 0.3253, 0.2456], ["O", 0.867, 0.087, 0.3801], ["Hf", 0.7964, 0.2183, 0.4151], ["Mg", 0.8922, 0.7489, 0.694], ["O", 0.6005, 0.7977, 0.6853], ["O", 0.6977, 0.0908, 0.264], ["Mg", 0.1371, 0.4118, 0.4468], ["Mg", 0.8119, 0.1771, 0.5447], ["O", 0.2776, 0.1098, 0.7944], ["O", 0.1763, 0.5539, 0.3897], ["Mg", 0.2052, 0.499, 0.6735], ["Mg", 0.5539, 0.0888, 0.6623], ["Mg", 0.0634, 0.1567, 0.3468], ["O", 0.6403, 0.4395, 0.3223], ["Hf", 0.7301, 0.9303, 0.7605], ["Mg", 0.2016, 0.756, 0.2827], ["O", 0.3923, 0.9133, 0.4946], ["O", 0.1052, 0.8687, 0.708], ["Hf", 0.5312, 0.5691, 0.6544], ["Mg", 0.5172, 0.0906, 0.4536], ["O", 0.8019, 0.6996, 0.2509], ["O", 0.1221, 0.1795, 0.7394], ["Mg", 0.1519, 0.7239, 0.7463], ["O", 0.6818, 0.6021, 0.7147], ["Hf", 0.9291, 0.753, 0.44], ["O", 0.6026, 0.0382, 0.737], ["O", 0.8211, 0.7106, 0.3604], ["O", 0.8339, 0.0459, 0.6901], ["Hf", 0.2499, 0.9712, 0.6495], ["O", 0.1513, 0.5935, 0.5014], ["Mg", 0.6449, 0.4371, 0.4572], ["Mg", 0.0296, 0.1692, 0.6639], ["Mg", 0.5674, 0.366, 0.8432], ["O", 0.8648, 0.8546, 0.7663], ["Mg", 0.3894, 0.6824, 0.344], ["O", 0.298, 0.8336, 0.3595], ["Mg", 0.4303, 0.342, 0.3366], ["O", 0.947, 0.3112, 0.4762], ["O", 0.1859, 0.4342, 0.822], ["Mg", 0.3151, 0.4783, 0.2614], ["Hf", 0.636, 0.6357, 0.309], ["Mg", 0.0709, 0.4838, 0.3174], ["O", 0.0094, 0.3332, 0.691], ["Mg", 0.0394, 0.0013, 0.5701], ["Hf", 0.2625, 0.7331, 0.4401], ["O", 0.058, 0.9139, 0.3769], ["O", 0.8091, 0.3576, 0.5693], ["O", 0.9918, 0.6199, 0.2919], ["O", 0.3058, 0.4506, 0.4916], ["O", 0.3372, 0.8771, 0.781], ["O", 0.1971, 0.1344, 0.6426], ["Hf", 0.7291, 0.442, 0.7329], ["Hf", 0.7724, 0.7018, 0.5517], ["O", 0.8813, 0.8437, 0.6178], ["O", 0.6258, 0.8092, 0.3359], ["O", 0.9197, 0.5802, 0.697], ["O", 0.4015, 0.1078, 0.7017], ["Mg", 0.2349, 0.5201, 0.5565], ["O", 0.915, 0.6453, 0.5284], ["O", 0.75, 0.5277, 0.8159], ["O", 0.9198, 0.375, 0.8801], ["Mg", 0.93, 0.4403, 0.6433], ["Mg", 0.0789, 0.9884, 0.7686], ["Mg", 0.908, 0.4662, 0.499], ["Mg", 0.8374, 0.5275, 0.3501], ["O", 0.7363, 0.0455, 0.4749], ["Hf", 0.3358, 0.2566, 0.7229], ["Hf", 0.738, 0.9243, 0.6228], ["O", 0.3773, 0.8834, 0.6465], ["O", 0.6886, 0.641, 0.473], ["O", 0.1571, 0.8881, 0.5755], ["O", 0.3833, 0.464, 0.7217], ["Mg", 0.8417, 0.5503, 0.2288], ["O", 0.3288, 0.4724, 0.6139], ["O", 0.1328, 0.8135, 0.4554], ["O", 0.4422, 0.1352, 0.3039], ["O", 0.1252, 0.2236, 0.428], ["Mg", 0.3678, 0.573, 0.7868], ["O", 0.4518, 0.7334, 0.4277], ["O", 0.1746, 0.9199, 0.2738], ["Mg", 0.6736, 0.6523, 0.7973], ["O", 0.1019, 0.3251, 0.2922], ["O", 0.6791, 0.277, 0.4636], ["O", 0.9229, 0.8955, 0.4961], ["Mg", 0.7631, 0.2173, 0.8404], ["O", 0.2585, 0.6191, 0.2773], ["O", 0.7215, 0.351, 0.2309], ["Mg", 0.4616, 0.9439, 0.5703], ["Hf", 0.6531, 0.2416, 0.2969], ["H", 0.7081, 0.0951, 0.2238], ["H", 0.4472, 0.3769, 0.2216], ["H", 0.5721, 0.6544, 0.2025], ["H", 0.044, 0.2692, 0.2614], ["H", 0.9423, 0.3806, 0.919], ["H", 0.1451, 0.4448, 0.856], ["H", 0.4742, 0.5315, 0.8789], ["H", 0.1528, 0.7499, 0.8417]]}, "structure_after_r2scan": {"lattice_angstrom": [[10.97, 0.0, 0.0], [-5.485, 9.5, 0.0], [0.0, 0.0, 23.854]], "sites_fractional": [["W", 0.1678, 0.7643, 0.0519], ["S", 0.834, 0.4328, 0.9871], ["S", 0.8354, 0.4328, 0.1182], ["W", 0.3346, 0.0974, 0.052], ["S", 0.001, 0.7648, 0.9863], ["S", 0.002, 0.7645, 0.1184], ["W", 0.1683, 0.2636, 0.0531], ["S", 0.8346, 0.9311, 0.9866], ["S", 0.8336, 0.9298, 0.1185], ["W", 0.3341, 0.598, 0.0517], ["S", 0.0022, 0.263, 0.9882], ["S", 0.0008, 0.2643, 0.1188], ["W", 0.5014, 0.9312, 0.0517], ["S", 0.1666, 0.5969, 0.986], ["S", 0.168, 0.5981, 0.1179], ["W", 0.5005, 0.4306, 0.0522], ["S", 0.1675, 0.0975, 0.9866], ["S", 0.1683, 0.0964, 0.1186], ["W", 0.6674, 0.7644, 0.052], ["S", 0.3333, 0.4299, 0.9864], ["S", 0.3342, 0.4325, 0.1177], ["W", 0.834, 0.0969, 0.0528], ["S", 0.5012, 0.7643, 0.9858], ["S", 0.5004, 0.7647, 0.1176], ["W", 0.6683, 0.2654, 0.0524], ["S", 0.3344, 0.9309, 0.9859], ["S", 0.3348, 0.9307, 0.1177], ["W", 0.835, 0.5986, 0.0524], ["S", 0.5017, 0.2649, 0.9861], ["S", 0.5014, 0.2642, 0.1179], ["W", 0.001, 0.9308, 0.0526], ["S", 0.6676, 0.5975, 0.9863], ["S", 0.6676, 0.5971, 0.1174], ["W", 0.0009, 0.4314, 0.0524], ["S", 0.6692, 0.0988, 0.9864], ["S", 0.6671, 0.0977, 0.118], ["O", 0.2442, 0.1506, 0.3373], ["Mg", 0.0997, 0.6739, 0.567], ["O", 0.2159, 0.1246, 0.5316], ["O", 0.4613, 0.1063, 0.5943], ["Mg", 0.9099, 0.4889, 0.8379], ["Hf", 0.4375, 0.0564, 0.7891], ["Mg", 0.7735, 0.9695, 0.31], ["O", 0.6928, 0.5267, 0.6101], ["O", 0.9477, 0.9802, 0.2857], ["Hf", 0.2615, 0.9827, 0.3665], ["O", 0.1194, 0.5377, 0.6135], ["Mg", 0.8044, 0.1893, 0.7237], ["Mg", 0.2457, 0.9615, 0.507], ["Mg", 0.2781, 0.1047, 0.2601], ["O", 0.708, 0.278, 0.6738], ["O", 0.4813, 0.3879, 0.4201], ["O", 0.4772, 0.3351, 0.6526], ["Hf", 0.3128, 0.2552, 0.4678], ["O", 0.0793, 0.6563, 0.8267], ["Hf", 0.6135, 0.3123, 0.5937], ["Mg", 0.0446, 0.2672, 0.7807], ["O", 0.8233, 0.3322, 0.7801], ["O", 0.4894, 0.4798, 0.8465], ["O", 0.6514, 0.018, 0.6004], ["O", 0.5134, 0.5871, 0.2333], ["O", 0.8629, 0.5254, 0.4337], ["Mg", 0.3284, 0.2707, 0.5923], ["O", 0.4996, 0.3348, 0.5302], ["O", 0.8465, 0.1006, 0.8028], ["O", 0.9275, 0.0827, 0.5849], ["O", 0.5259, 0.2992, 0.7671], ["O", 0.6054, 0.0565, 0.3816], ["Mg", 0.4951, 0.5678, 0.4585], ["Mg", 0.9337, 0.0532, 0.4657], ["O", 0.8385, 0.3222, 0.346], ["O", 0.4256, 0.4947, 0.33], ["Hf", 0.9619, 0.8131, 0.2988], ["O", 0.5671, 0.1628, 0.8553], ["Mg", 0.6272, 0.8895, 0.4116], ["O", 0.3477, 0.0873, 0.4382], ["O", 0.6133, 0.7111, 0.5854], ["Mg", 0.4332, 0.8046, 0.7235], ["O", 0.2703, 0.6188, 0.7336], ["O", 0.5678, 0.7418, 0.7992], ["O", 0.3352, 0.2907, 0.2326], ["O", 0.8643, 0.063, 0.3827], ["Hf", 0.7962, 0.1987, 0.4175], ["Mg", 0.8925, 0.7313, 0.698], ["O", 0.6003, 0.7783, 0.6887], ["O", 0.6931, 0.0587, 0.2649], ["Mg", 0.1385, 0.3928, 0.4495], ["Mg", 0.8083, 0.1572, 0.5477], ["O", 0.2773, 0.0937, 0.7983], ["O", 0.1754, 0.5328, 0.3913], ["Mg", 0.2062, 0.4801, 0.6765], ["Mg", 0.553, 0.0705, 0.666], ["Mg", 0.0615, 0.1334, 0.3503], ["O", 0.6463, 0.4213, 0.315], ["Hf", 0.7295, 0.9102, 0.7636], ["Mg", 0.1948, 0.7312, 0.2866], ["O", 0.3902, 0.8927, 0.4969], ["O", 0.1045, 0.8518, 0.7117], ["Hf", 0.5348, 0.5535, 0.6576], ["Mg", 0.5164, 0.069, 0.4549], ["O", 0.7942, 0.6773, 0.2496], ["O", 0.1248, 0.1667, 0.7429], ["Mg", 0.1438, 0.6979, 0.7481], ["O", 0.683, 0.5837, 0.7187], ["Hf", 0.9249, 0.7351, 0.442], ["O", 0.6007, 0.0189, 0.7412], ["O", 0.8121, 0.6856, 0.3616], ["O", 0.8336, 0.0264, 0.6932], ["Hf", 0.2493, 0.9543, 0.6529], ["O", 0.1518, 0.576, 0.5037], ["Mg", 0.647, 0.4192, 0.463], ["Mg", 0.0291, 0.1514, 0.6673], ["Mg", 0.5633, 0.3451, 0.8463], ["O", 0.8657, 0.8369, 0.7705], ["Mg", 0.3782, 0.6479, 0.3467], ["O", 0.2949, 0.8137, 0.3613], ["Mg", 0.4375, 0.3197, 0.3411], ["O", 0.947, 0.2908, 0.4783], ["O", 0.1811, 0.4217, 0.8284], ["Mg", 0.3061, 0.4505, 0.2606], ["Hf", 0.6293, 0.6166, 0.3074], ["Mg", 0.0626, 0.4568, 0.3198], ["O", 0.0083, 0.3148, 0.695], ["Mg", 0.0425, 0.9865, 0.5734], ["Hf", 0.2615, 0.7148, 0.4421], ["O", 0.0491, 0.8936, 0.3776], ["O", 0.8086, 0.3387, 0.5714], ["O", 0.9814, 0.5975, 0.2953], ["O", 0.3077, 0.4333, 0.4951], ["O", 0.3308, 0.8554, 0.7848], ["O", 0.1967, 0.1171, 0.6455], ["Hf", 0.7289, 0.4228, 0.7366], ["Hf", 0.7793, 0.6858, 0.5563], ["O", 0.8841, 0.8278, 0.6217], ["O", 0.6212, 0.7859, 0.3363], ["O", 0.9241, 0.5636, 0.703], ["O", 0.401, 0.0898, 0.7053], ["Mg", 0.2394, 0.5053, 0.5594], ["O", 0.9198, 0.6288, 0.5318], ["O", 0.749, 0.5088, 0.8213], ["O", 0.9056, 0.344, 0.887], ["Mg", 0.9304, 0.4219, 0.6468], ["Mg", 0.0791, 0.9753, 0.7714], ["Mg", 0.9152, 0.4512, 0.5022], ["Mg", 0.8314, 0.504, 0.3555], ["O", 0.7314, 0.026, 0.477], ["Hf", 0.338, 0.2413, 0.726], ["Hf", 0.7376, 0.9058, 0.6257], ["O", 0.3756, 0.8654, 0.65], ["O", 0.6957, 0.6265, 0.4768], ["O", 0.1593, 0.8717, 0.5783], ["O", 0.3853, 0.4472, 0.725], ["Mg", 0.8025, 0.5019, 0.2434], ["O", 0.3321, 0.4568, 0.6172], ["O", 0.1339, 0.7995, 0.4542], ["O", 0.4396, 0.1188, 0.3071], ["O", 0.1267, 0.2046, 0.4312], ["Mg", 0.3676, 0.5538, 0.7899], ["O", 0.45, 0.711, 0.4293], ["O", 0.1702, 0.8975, 0.2758], ["Mg", 0.6723, 0.6324, 0.801], ["O", 0.0953, 0.2991, 0.2949], ["O", 0.6765, 0.2559, 0.4638], ["O", 0.9272, 0.8793, 0.4992], ["Mg", 0.7556, 0.1911, 0.8427], ["O", 0.249, 0.5917, 0.2789], ["O", 0.7159, 0.3045, 0.2294], ["Mg", 0.4598, 0.9262, 0.5733], ["Hf", 0.6481, 0.2068, 0.2992], ["H", 0.722, 0.0886, 0.2268], ["H", 0.4187, 0.3382, 0.2099], ["H", 0.5664, 0.6382, 0.201], ["H", 0.0362, 0.2386, 0.2652], ["H", 0.9914, 0.3442, 0.8958], ["H", 0.1469, 0.4819, 0.8422], ["H", 0.4706, 0.5108, 0.8815], ["H", 0.1727, 0.7178, 0.8409]]}, "definitions": "The barrier for holes is the channel's valence edge less the insulator's, and that for electrons is the insulator's conduction edge less the channel's. By our own rule, the glass's valence edge passes over one filled level for every 20 anions, which in oxides usually puts it 0.2 to 0.7 eV under the highest, and with nitrogen can put it further. Its conduction edge passes over up to as many empty levels that are spread over fewer than ten atoms.", "run_times": ["r²SCAN and HSE06 on the channel in our DFT code, 2 runs (3 to 12 atoms): 22 to 28 s each on 16 vCPUs (AMD EPYC, Intel Xeon).", "melt, quench and vibrations of the glass with PET-MAD, 6 runs (115 atoms): 2,476 to 5,601 s each on 4 vCPUs (AMD EPYC).", "r²SCAN relaxation of the glass in our DFT code, 6 runs (115 atoms): 113 to 581 s each on 16 vCPUs (AMD EPYC, Intel Xeon).", "levels of the glass in our DFT code, once with HSE06 and twice with dielectric-dependent PBE0, 6 runs (115 atoms): 352 to 670 s each on 16 vCPUs (AMD EPYC, Intel Xeon).", "melt and quench of the film with PET-MAD, 16 runs (141 atoms): 2,370 to 2,700 s each on 4 vCPUs (AMD EPYC).", "relaxation of the sheet on the film with PET-MAD and D3, 16 runs (177 atoms): 477 to 722 s each on 4 vCPUs (AMD EPYC, Intel Xeon).", "r²SCAN+rVV10 relaxation of the stack in our DFT code, 16 runs (177 atoms): 84 to 195 s each on 16 vCPUs (AMD EPYC, Intel Xeon)."]}